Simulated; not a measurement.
{"formula": "Ca2BiTaO6", "space_group": "Cmc2_1", "property": "electric field gradients and quadrupole couplings", "method": {"name": "r²SCAN", "program": "dft", "known_error": "In our tests on 74 crystals, 83 quadrupole couplings of various elements lay typically 10% from the measured ones, and within 25% four times in five, though small ones can be far off."}, "notes": ["The gradients are for atoms at rest. Vzz is the tensor's principal value of largest size. A coupling is the size of eQVzz/h, for the isotope's tabulated quadrupole moment Q (Stone, IAEA, INDC(NDS)-0833, 2021, and for Bi arXiv:2503.19488). A site's number counts its element's sites in the structure's order. The gradients are calculated with harder PAW data than usual, which can change the gradients at elements other than Bi by about a tenth.", "Spin–orbit coupling is left out, which can move the gradients at and beside Bi and Ta. In our tests it moved some heavy elements' by next to nothing, and Bi's in Bi₂Se₃ by over half.", "The remaining notes are on the crystal's structure and ground state.", "With spin–orbit coupling a gap in r²SCAN is usually too narrow, so it needn't be nearer the real one than the gap without."], "caution": "Some of these results are doubtful; see the notes after them.", "structure": {"cell": {"a": 9.001, "b": 12.147, "c": 5.649}, "sites": [["Ca", "8b", 0.197, 0.1042, 0], ["Bi", "4a", 0, 0.4129, 0.0173], ["Ta", "4a", 0, 0.1863, 0.4616], ["O", "4a", 0, 0.0502, 0.3127], ["O", "4a", 0, 0.1843, 0.7918], ["O", "8b", 0.1518, 0.4943, 0.7554], ["O", "8b", 0.1644, 0.2534, 0.3316]], "relaxed_in": "r²SCAN", "starting_structure": "a calculated one from the Open Quantum Materials Database"}, "values": {"sites": {"Ca": {"Vzz_1e21_V_per_m2": -3.52, "asymmetry": 0.75, "isotope": "43Ca", "quadrupole_coupling_size_MHz": 3.47, "highest_NQR_line_MHz": 0.699}, "Bi": {"Vzz_1e21_V_per_m2": -25.5, "asymmetry": 0.39, "Vzz_axis": "at 53° to its shortest bond (to O)", "isotope": "209Bi", "quadrupole_coupling_size_MHz": 260, "highest_NQR_line_MHz": 42.8}, "Ta": {"Vzz_1e21_V_per_m2": -22.6, "asymmetry": 0.43, "isotope": "181Ta", "quadrupole_coupling_size_MHz": 1733, "highest_NQR_line_MHz": 364}, "O1": {"Vzz_1e21_V_per_m2": -0.94, "asymmetry": 0.0, "isotope": "17O", "quadrupole_coupling_size_MHz": 0.58, "highest_NQR_line_MHz": 0.174}, "O2": {"Vzz_1e21_V_per_m2": 0.44, "asymmetry": 0.65, "isotope": "17O", "quadrupole_coupling_size_MHz": 0.27, "highest_NQR_line_MHz": 0.076}, "O3": {"Vzz_1e21_V_per_m2": -4.49, "asymmetry": 0.99, "isotope": "17O", "quadrupole_coupling_size_MHz": 2.78, "highest_NQR_line_MHz": 0.736}, "O4": {"Vzz_1e21_V_per_m2": 1.18, "asymmetry": 0.47, "isotope": "17O", "quadrupole_coupling_size_MHz": 0.73, "highest_NQR_line_MHz": 0.21}}}, "ground_state": {"method": "r²SCAN", "program": "dft", "energy_above_hull_meV_per_atom": 69, "magnetic_order": "none"}, "notes_on_the_results": {"notes": ["By Löwdin's projections, Bi's p orbital along the axis of Vzz holds 0.66 electrons, and the two across it 0.52 each on average. These counts move charge from anions to cations, so they compare only between sites with like neighbours, and to about 0.03 electron. In our tests an imbalance of under 0.2 electron followed the gradient poorly.", "Where the asymmetry is near 1, Vzz's sign and axis say little.", "The remaining notes are on the crystal's structure and ground state.", "Without spin–orbit coupling, a wide gap in r²SCAN of an oxide of Bi is typically within about 10% of the measured edge of absorption."]}, "run_times": {"this_property": ["r²SCAN single point with electric field gradients (20 atoms, 120 k-points, 800 eV cutoff): 1.7 min on 4 vCPUs (AMD EPYC).", "r²SCAN single point (20 atoms, 120 k-points): 46 s on 4 vCPUs (AMD EPYC).", "Together these used 9.7 vCPU-minutes."]}}